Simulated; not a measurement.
{"series": "Ions by the loss of OiPr from P(OiPr)X2, in the gas", "what_changes": "the ligand X", "about": "These values are gathered from the members' own records, and the series may have further members that aren't given here. A pair of members is compared in the methods that have both. The methods disagree on it if two put it in opposite orders, each by more than any stated margin, and it's otherwise too close to tell if one is within that margin. Signs are counted likewise. A percentage is null where the mean size is within the margin. Agreement between methods doesn't show that they're right.", "quantities": [{"quantity": "the threshold at 0 K of dissociative attachment, with the electron on what is lost, in eV", "methods_and_checks": ["A threshold is the least energy that an electron has to bring for the parts at rest, with no barrier or resonance calculated, and a negative one means that the step gives out energy. Single points in PySCF, in a triple-zeta basis with diffuse functions (quadruple zeta for CCSD(T)), on ωB97X-D3(BJ) structures, with a shared spin–orbit shift and, unless the value is vertical, zero-point energy. A member may never have been made. Each ion has the lowest form that any start reached. Other isomers weren't searched for, and may lie lower. Thresholds of attachment aren't checked against measurements."], "members": [{"member": "e⁻ + PH2(OiPr) → PH2 + OiPr⁻ (X = H)", "ωB97M-V": 1.71, "PBE0-D3(BJ)": 1.6, "r²SCAN-D4": 1.44, "B2GP-PLYP-D3(BJ)": 1.61, "CCSD(T)": 1.61}, {"member": "e⁻ + PMe2(OiPr) → PMe2 + OiPr⁻ (X = Me)", "ωB97M-V": 1.98, "PBE0-D3(BJ)": 1.83, "r²SCAN-D4": 1.7, "B2GP-PLYP-D3(BJ)": 1.88, "CCSD(T)": 1.92}, {"member": "e⁻ + PCl2(OiPr) → PCl2 + OiPr⁻ (X = Cl)", "ωB97M-V": 2.14, "PBE0-D3(BJ)": 1.99, "r²SCAN-D4": 1.89, "B2GP-PLYP-D3(BJ)": 2.07, "CCSD(T)": 2.08}], "agreement": {"margin": 0.05, "all methods": {"on_each_member's_sign": {"agree": 3, "disagree": 0}, "on_each_pair's_order": {"agree": 3, "disagree": 0}}, "PBE0-D3(BJ) against ωB97M-V": {"on_each_member's_sign": {"agree": 3, "disagree": 0}, "on_each_pair's_order": {"agree": 3, "disagree": 0}, "mean_difference": -0.137, "mean_absolute_difference_as_percent_of_the_mean_size": 7.0, "mean_absolute_difference_in_changes_between_members_as_percent_of_their_mean_size": 9.3}, "r²SCAN-D4 against ωB97M-V": {"on_each_member's_sign": {"agree": 3, "disagree": 0}, "on_each_pair's_order": {"agree": 3, "disagree": 0}, "mean_difference": -0.267, "mean_absolute_difference_as_percent_of_the_mean_size": 13.7, "mean_absolute_difference_in_changes_between_members_as_percent_of_their_mean_size": 7.0}, "B2GP-PLYP-D3(BJ) against ωB97M-V": {"on_each_member's_sign": {"agree": 3, "disagree": 0}, "on_each_pair's_order": {"agree": 3, "disagree": 0}, "mean_difference": -0.09, "mean_absolute_difference_as_percent_of_the_mean_size": 4.6, "mean_absolute_difference_in_changes_between_members_as_percent_of_their_mean_size": 7.0}, "CCSD(T) against ωB97M-V": {"on_each_member's_sign": {"agree": 3, "disagree": 0}, "on_each_pair's_order": {"agree": 3, "disagree": 0}, "mean_difference": -0.0733, "mean_absolute_difference_as_percent_of_the_mean_size": 3.8, "mean_absolute_difference_in_changes_between_members_as_percent_of_their_mean_size": 9.3}}}, {"quantity": "the threshold at 0 K of dissociative ionisation, in eV", "methods_and_checks": ["A threshold is the least energy that an electron has to bring for the parts at rest, with no barrier or resonance calculated, and a negative one means that the step gives out energy. Single points in PySCF, in a triple-zeta basis with diffuse functions (quadruple zeta for CCSD(T)), on ωB97X-D3(BJ) structures, with a shared spin–orbit shift and, unless the value is vertical, zero-point energy. A member may never have been made. Each ion has the lowest form that any start reached. Other isomers weren't searched for, and may lie lower. The check that follows covers only the members that are marked as within it. On 16 measured thresholds of dissociative ionisation (of halomethanes, three hydrides and three carbonyls), ωB97M-V is off by a mean of 0.25 eV (2.1%), which passes the limit of 3% that was set beforehand, as do its trends."], "members": [{"member": "e⁻ + PH2(OiPr) → PH2⁺ + OiPr + 2 e⁻ (X = H)", "ωB97M-V": 13.11, "PBE0-D3(BJ)": 13.22, "r²SCAN-D4": 13.27, "B2GP-PLYP-D3(BJ)": 13.18, "CCSD(T)": 13.23}, {"member": "e⁻ + PMe2(OiPr) → PMe2⁺ + OiPr + 2 e⁻ (X = Me)", "ωB97M-V": 11.47, "PBE0-D3(BJ)": 11.44, "r²SCAN-D4": 11.42, "B2GP-PLYP-D3(BJ)": 11.58, "CCSD(T)": 11.69}, {"member": "e⁻ + PCl2(OiPr) → PCl2⁺ + OiPr + 2 e⁻ (X = Cl)", "ωB97M-V": 12.36, "PBE0-D3(BJ)": 12.32, "r²SCAN-D4": 12.25, "B2GP-PLYP-D3(BJ)": 12.44, "CCSD(T)": 12.5}], "agreement": {"margin": 0.05, "all methods": {"on_each_member's_sign": {"agree": 3, "disagree": 0}, "on_each_pair's_order": {"agree": 3, "disagree": 0}}, "PBE0-D3(BJ) against ωB97M-V": {"on_each_member's_sign": {"agree": 3, "disagree": 0}, "on_each_pair's_order": {"agree": 3, "disagree": 0}, "mean_difference": 0.0133, "mean_absolute_difference_as_percent_of_the_mean_size": 0.5, "mean_absolute_difference_in_changes_between_members_as_percent_of_their_mean_size": 9.1}, "r²SCAN-D4 against ωB97M-V": {"on_each_member's_sign": {"agree": 3, "disagree": 0}, "on_each_pair's_order": {"agree": 3, "disagree": 0}, "mean_difference": 0.0, "mean_absolute_difference_as_percent_of_the_mean_size": 0.9, "mean_absolute_difference_in_changes_between_members_as_percent_of_their_mean_size": 16.5}, "B2GP-PLYP-D3(BJ) against ωB97M-V": {"on_each_member's_sign": {"agree": 3, "disagree": 0}, "on_each_pair's_order": {"agree": 3, "disagree": 0}, "mean_difference": 0.0867, "mean_absolute_difference_as_percent_of_the_mean_size": 0.7, "mean_absolute_difference_in_changes_between_members_as_percent_of_their_mean_size": 2.4}, "CCSD(T) against ωB97M-V": {"on_each_member's_sign": {"agree": 3, "disagree": 0}, "on_each_pair's_order": {"agree": 3, "disagree": 0}, "mean_difference": 0.16, "mean_absolute_difference_as_percent_of_the_mean_size": 1.3, "mean_absolute_difference_in_changes_between_members_as_percent_of_their_mean_size": 6.1}}}, {"quantity": "the threshold at 0 K of dissociative attachment, with the electron on what remains, in eV", "methods_and_checks": ["A threshold is the least energy that an electron has to bring for the parts at rest, with no barrier or resonance calculated, and a negative one means that the step gives out energy. Single points in PySCF, in a triple-zeta basis with diffuse functions (quadruple zeta for CCSD(T)), on ωB97X-D3(BJ) structures, with a shared spin–orbit shift and, unless the value is vertical, zero-point energy. A member may never have been made. Each ion has the lowest form that any start reached. Other isomers weren't searched for, and may lie lower. Thresholds of attachment aren't checked against measurements."], "members": [{"member": "e⁻ + PH2(OiPr) → PH2⁻ + OiPr (X = H)", "ωB97M-V": 2.2, "PBE0-D3(BJ)": 2.08, "r²SCAN-D4": 1.98, "B2GP-PLYP-D3(BJ)": 2.28, "CCSD(T)": 2.22}, {"member": "e⁻ + PMe2(OiPr) → PMe2⁻ + OiPr (X = Me)", "ωB97M-V": 3.1, "PBE0-D3(BJ)": 2.99, "r²SCAN-D4": 2.92, "B2GP-PLYP-D3(BJ)": 3.15, "CCSD(T)": 3.12}, {"member": "e⁻ + PCl2(OiPr) → PCl2⁻ + OiPr (X = Cl)", "ωB97M-V": 2.24, "PBE0-D3(BJ)": 2.14, "r²SCAN-D4": 2.14, "B2GP-PLYP-D3(BJ)": 2.31, "CCSD(T)": 2.28}], "agreement": {"margin": 0.05, "all methods": {"on_each_member's_sign": {"agree": 3, "disagree": 0}, "on_each_pair's_order": {"agree": 2, "disagree": 0, "too_close_to_tell": 1}}, "PBE0-D3(BJ) against ωB97M-V": {"on_each_member's_sign": {"agree": 3, "disagree": 0}, "on_each_pair's_order": {"agree": 2, "disagree": 0, "too_close_to_tell": 1}, "mean_difference": -0.11, "mean_absolute_difference_as_percent_of_the_mean_size": 4.4, "mean_absolute_difference_in_changes_between_members_as_percent_of_their_mean_size": 2.2}, "r²SCAN-D4 against ωB97M-V": {"on_each_member's_sign": {"agree": 3, "disagree": 0}, "on_each_pair's_order": {"agree": 2, "disagree": 0, "too_close_to_tell": 1}, "mean_difference": -0.167, "mean_absolute_difference_as_percent_of_the_mean_size": 6.6, "mean_absolute_difference_in_changes_between_members_as_percent_of_their_mean_size": 13.3}, "B2GP-PLYP-D3(BJ) against ωB97M-V": {"on_each_member's_sign": {"agree": 3, "disagree": 0}, "on_each_pair's_order": {"agree": 2, "disagree": 0, "too_close_to_tell": 1}, "mean_difference": 0.0667, "mean_absolute_difference_as_percent_of_the_mean_size": 2.7, "mean_absolute_difference_in_changes_between_members_as_percent_of_their_mean_size": 3.3}, "CCSD(T) against ωB97M-V": {"on_each_member's_sign": {"agree": 3, "disagree": 0}, "on_each_pair's_order": {"agree": 2, "disagree": 0, "too_close_to_tell": 1}, "mean_difference": 0.0267, "mean_absolute_difference_as_percent_of_the_mean_size": 1.1, "mean_absolute_difference_in_changes_between_members_as_percent_of_their_mean_size": 2.2}}}]}